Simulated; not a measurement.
{"formula": "Sb4SiTe7", "space_group": "P-3m1", "property": "Seebeck coefficient against doping and temperature", "of": {"carriers": "holes"}, "method": {"name": "Boltzmann equation at a constant relaxation time, on r²SCAN's bands with spin–orbit coupling and without rVV10", "program": "The DFT code and BoltzTraP2 26.3.1", "known_error": "In our tests on six undoped semimetals at 300 K, it had the wrong sign in four, and missed the measured coefficients by 9 to 177 μV/K. In later tests with the DFT code on ScAs and WSi₂, whose bands overlap by over 1 eV, it had the right signs, and missed their small coefficients by up to 7 μV/K. In our tests on 18 doped crystals with gaps under 1 eV in r²SCAN, it missed 76 measured coefficients by 24 μV/K in the median, and nine in ten by under 100. Our checks add no k-points between the lines that a note describes, so a value can occasionally be off by several times what they show, above all where many bands cross near an edge, as in a supercell."}, "notes": ["The undoped values hang on the gap, and the coefficient above all on the assumption that electrons and holes have the same relaxation time.", "Each mass is that of one parabolic band with as many holes and the same conductivity or Seebeck coefficient. Those are of the holes alone, and count the undoped crystal's own among them.", "The values without an axis are for grains of all orientations side by side.", "While one sign of carrier conducts, the coefficient depends on how the relaxation time changes with energy, and not on its length. The second set of values has scattering in proportion to the density of states, which in doped crystals missed measurements by more, nearly always falling short, and sometimes had the wrong sign.", "The highest power factor is sought among the dopings of 10¹⁷ to 10²¹ per cm³ that give the coefficient the carriers' own sign, and leave the Fermi level within 0.5 eV of the gap.", "Doping only moves the Fermi level in the static crystal's bands, which is crude at 10²¹ per cm³. Phonon drag and polarons are left out, and whether the crystal can be so doped or so heated isn't calculated.", "The remaining notes are on the crystal's structure and ground state.", "Without spin–orbit coupling, a narrow gap in r²SCAN+rVV10 of a compound of Sb, Te, Hg or Tl can be too wide as well as too narrow.", "With spin–orbit coupling a gap in r²SCAN+rVV10 is usually too narrow, so it needn't be nearer the real one than the gap without."], "caution": "Some of these results are doubtful; see the notes after them.", "values": {"net_doping_per_cm3": [1e+18, 1e+19, 1e+20, 1e+21], "seebeck_coefficient_microvolt_per_K": {"300 K": [110, 189, 121, 8], "600 K": [91, 158, 178, 37], "900 K": [null, 80, 169, null]}, "seebeck_coefficient_with_scattering_by_density_of_states_microvolt_per_K": {"300 K": [35, 1, 10, null], "600 K": [21, 20, 5, -17], "900 K": [15, 15, 12, -14]}, "seebeck_coefficient_by_axis_microvolt_per_K": {"a": {"300 K": [103, 171, 117, 12], "600 K": [67, 136, 173, 40], "900 K": [39, 61, 161, 71]}, "c": {"300 K": [null, 345, 138, null], "600 K": [251, 281, 194, null], "900 K": [null, null, 204, null]}}, "conductivity_over_relaxation_time_1e18_per_ohm_m_s": {"300 K": [0.58, 1.8, 13, 53], "600 K": [2.4, 2.7, 10, 47], "900 K": [5.6, 5.7, 9.4, 42]}, "conductivity_over_relaxation_time_by_axis_1e18_per_ohm_m_s": {"a": {"300 K": [0.81, 2.4, 16, 63], "600 K": [3.1, 3.5, 12, 57], "900 K": [7.1, 7.2, 11, 51]}, "c": {"300 K": [null, 0.54, 8.7, null], "600 K": [0.92, 1.2, 6.6, null], "900 K": [null, null, 5.5, null]}}, "undoped_seebeck_coefficient_microvolt_per_K": {"300 K": 48, "600 K": 82, "900 K": null}, "undoped_seebeck_coefficient_with_scattering_by_density_of_states_microvolt_per_K": {"300 K": 35, "600 K": 21, "900 K": 15}, "undoped_seebeck_coefficient_by_axis_microvolt_per_K": {"a": {"300 K": 45, "600 K": 58, "900 K": 37}, "c": {"300 K": null, "600 K": 246, "900 K": null}}, "undoped_conductivity_over_relaxation_time_1e18_per_ohm_m_s": {"300 K": 0.52, "600 K": 2.3, "900 K": 5.5}, "undoped_conductivity_over_relaxation_time_by_axis_1e18_per_ohm_m_s": {"a": {"300 K": 0.73, "600 K": 3.1, "900 K": 7.1}, "c": {"300 K": null, "600 K": 0.9, "900 K": null}}, "undoped_carriers_of_each_sign_per_cm3": {"300 K": 1.3e+18, "600 K": 1.1e+19, "900 K": 3.8e+19}, "fermi_level_below_the_valence_band_top_eV": {"300 K": [0.02, 0.07, 0.17, 0.35], "600 K": [0.0, 0.02, 0.13, 0.34], "900 K": [-0.02, -0.01, 0.08, 0.32]}, "conductivity_mass_in_electron_masses": {"300 K": [0.12, 0.16, 0.21, 0.53], "600 K": [0.23, 0.23, 0.27, 0.6], "900 K": [0.34, 0.34, 0.37, 0.67]}, "seebeck_mass_in_electron_masses": {"300 K": [0.22, 0.43, 0.98, null], "600 K": [0.72, 0.75, 0.9, 0.61], "900 K": [null, 0.87, 0.89, null]}, "highest_power_factor_over_relaxation_time_1e10_W_per_m_K2_s": {"300 K": 20, "600 K": 34, "900 K": null}, "doping_at_that_power_factor_per_cm3": {"300 K": 1e+20, "600 K": 1e+20, "900 K": null}, "seebeck_coefficient_at_that_power_factor_microvolt_per_K": {"300 K": 123, "600 K": 155, "900 K": null}, "gap_of_these_bands_eV": 0.01}, "structure": {"cell": {"a": 4.247, "c": 24.018}, "sites": [["Sb", "2d", "1/3", "2/3", 0.1505], ["Sb", "2d", "1/3", "2/3", 0.417], ["Si", "1a", 0, 0, 0], ["Te", "1b", 0, 0, 0.5], ["Te", "2c", 0, 0, 0.222], ["Te", "2d", "1/3", "2/3", 0.6544], ["Te", "2d", "1/3", "2/3", 0.9339]], "relaxed_in": "r²SCAN+rVV10", "starting_structure": "a calculated one from the Alexandria database"}, "ground_state": {"method": "r²SCAN+rVV10", "program": "dft", "energy_above_hull_meV_per_atom": 62, "magnetic_order": "none"}, "notes_on_the_results": {"notes": ["The undoped crystal's own electrons and holes change the coefficient by 10 μV/K or more up to 10¹⁸ per cm³ at 300 K, up to 10¹⁹ at 600 K and up to 10²⁰ at 900 K, and the second set's often at heavier doping and lower temperature too. Those values hang on the gap, and on giving electrons and holes the same relaxation time. r²SCAN usually makes a gap too narrow. HSE06 gives these bands a gap of 0.08 eV.", "The bands have next to no gap or overlap, against a gap of 0.24 eV without spin–orbit coupling. A narrow gap or an overlap can change much with the method, and these results with it.", "The sums count the calculated bands' states within 1.2 eV of the band edges, with BoltzTraP2's limit on the Fermi function's argument (fd._FD_XMAX) set to 60. For the second set, our script finds the mean squared velocity at each energy in bins of 0.005 meV, on up to eight randomly shifted k-meshes.", "BoltzTraP2 interpolated the bands from 874 k-points that symmetry leaves distinct, and misses further points near the edges by about 1 meV. The crystal's lattice planes lie up to 24.0 Å apart, so each k-point near a band edge was put on a line of 16 across the zone, at right angles to those planes. As a check, the sums were repeated with lines of half as many, and with a Fourier series that is smoother from one line to the next, and on a coarser mesh of the interpolated bands, each time with other random shifts. That changes the given tables of Seebeck coefficients and conductivities by 5% or less, with a coefficient's size taken as at least 86 μV/K and at most 500. Any that it changes by over 5%, or doesn't give, is null, as is an axis's coefficient wherever its conductivity is. So is any mass or power factor that rests on one, or itself changes by over 10%, or whose best doping isn't settled."]}, "run_times": {"this_property": ["r²SCAN single point (12 atoms, 27 k-points): 6 s on 4 vCPUs (Intel Xeon 6975P-C).", "r²SCAN single point (12 atoms, 144 k-points): 9 s on 16 vCPUs (AMD EPYC).", "r²SCAN single point with band energies, 4 runs (12 atoms, 144 k-points): from 14 s (bands at 9 k-points) to 27 s (bands at 72 k-points) on 4 vCPUs, summing to 85 s.", "r²SCAN single point with band energies (12 atoms, 144 k-points, bands at 7 k-points): 3 s on one H100 GPU.", "r²SCAN+SOC single point with band energies (12 atoms, 98 k-points, bands at 19 k-points): 55 s on 4 vCPUs (Intel Xeon 6975P-C).", "r²SCAN+SOC single point with band energies, 4 runs (12 atoms, 98 k-points): from 1.8 min (bands at 184 k-points) to 4.2 min (bands at 185 k-points) on 16 vCPUs (Intel Xeon), summing to 11 min.", "r²SCAN+SOC single point with band energies, 3 runs (12 atoms, 98 k-points): from 16 s (bands at 10 k-points) to 52 s (bands at 79 k-points) on 16 vCPUs (AMD EPYC), summing to 1.9 min.", "BoltzTraP2, band interpolation and Boltzmann transport, 4 runs (12 atoms, 14 bands): from 23 s (442 irreducible k-points) to 58 s (874 irreducible k-points) on 4 vCPUs (AMD EPYC), summing to 3.0 min.", "Together these used 3.7 vCPU-hours and 3 s of an H100."]}}